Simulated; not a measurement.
{"formula": "WTe2", "space_group": "P-6m2", "property": "Raman spectrum", "method": {"name": "harmonic modes at Γ, from force constants by displacements in r²SCAN+rVV10, and Born charges and Raman tensors by perturbation theory in r²SCAN, with Placzek's formula for a powder's areas at 532 nm and 300 K, off resonance", "program": "The DFT code, with our own scripts for the modes, their symmetries and their areas", "known_error": "In our tests on 40 insulators, half of 110 measured Raman lines were met within 1.4%, and nine in ten within 7%; the line of largest area was the one that is measured strongest in 8 of 10 crystals (whose spectra we took from memory), and no efficiency was set against a measured one."}, "notes": ["Strongest means of largest area. Widths aren't calculated, and a narrow line may stand taller.", "Only a few kinds of bond are examined in naming a mode's motion, so it may also stretch others.", "Polar modes are given at their transverse frequencies, with only the Raman area that is scattered within about 15 cm⁻¹ of those. Their longitudinal and oblique waves scatter at other frequencies, and are left out of the lines, the total and the shares.", "Stability away from Γ wasn't calculated.", "The values leave out spin–orbit coupling.", "The remaining notes are on the crystal's structure and ground state.", "Without spin–orbit coupling, a narrow gap in r²SCAN+rVV10 of a compound of Sb, Te, Hg or Tl can be too wide as well as too narrow.", "With spin–orbit coupling a gap in r²SCAN+rVV10 is usually too narrow, so it needn't be nearer the real one than the gap without."], "caution": "Some of these results are doubtful; see the notes after them.", "values": {"lines_allowed_by_symmetry": 12, "strongest_line_cm-1": 183, "strongest_line_percent_of_area": 89, "strongest_line_efficiency_1e-9_per_cm_per_sr": 3700, "total_efficiency_1e-9_per_cm_per_sr": 4200, "lines": [{"frequency_cm-1": 6, "symmetry": "E″", "area_percent_of_strongest": null, "kinetic_energy_and_motion": "Te 58%, W 42%"}, {"frequency_cm-1": 19, "symmetry": "E′", "area_percent_of_strongest": null, "kinetic_energy_and_motion": "Te 58%, W 42%"}, {"frequency_cm-1": 25, "symmetry": "A1′", "area_percent_of_strongest": null, "kinetic_energy_and_motion": "Te 58%, W 42%"}, {"frequency_cm-1": 123, "symmetry": "E″", "area_percent_of_strongest": "<1", "kinetic_energy_and_motion": "Te 100%"}, {"frequency_cm-1": 124, "symmetry": "E′", "area_percent_of_strongest": "<1", "kinetic_energy_and_motion": "Te 100%"}, {"frequency_cm-1": 124, "symmetry": "E″", "area_percent_of_strongest": 1, "kinetic_energy_and_motion": "Te 100%"}, {"frequency_cm-1": 181, "symmetry": "A1′", "area_percent_of_strongest": 2, "kinetic_energy_and_motion": "Te 100%"}, {"frequency_cm-1": 183, "symmetry": "A1′", "area_percent_of_strongest": 100, "kinetic_energy_and_motion": "Te 100%"}, {"frequency_cm-1": 200, "symmetry": "E′", "area_percent_of_strongest": 6, "kinetic_energy_and_motion": "W 58%, Te 42%; stretches W–Te"}, {"frequency_cm-1": 200, "symmetry": "E″", "area_percent_of_strongest": "<1", "kinetic_energy_and_motion": "W 58%, Te 42%; stretches W–Te"}, {"frequency_cm-1": 200, "symmetry": "E′", "area_percent_of_strongest": 3, "kinetic_energy_and_motion": "W 58%, Te 42%; stretches W–Te"}, {"frequency_cm-1": 247, "symmetry": "A1′", "area_percent_of_strongest": "<1", "kinetic_energy_and_motion": "W 58%, Te 42%; stretches W–Te"}], "optical_modes_by_where_symmetry_allows_them": {"Raman": "4A1′ + 4E″", "infrared": "4A2″", "Raman and infrared": "4E′"}, "mean_electronic_permittivity": 13.54}, "structure": {"cell": {"a": 3.538, "c": 22.061}, "sites": [["W", "1a", 0, 0, 0], ["W", "2h", "1/3", "2/3", 0.3222], ["Te", "2g", 0, 0, 0.2406], ["Te", "2g", 0, 0, 0.4038], ["Te", "2h", "1/3", "2/3", 0.0816]], "relaxed_in": "r²SCAN+rVV10", "starting_structure": "a calculated one from the Alexandria database"}, "ground_state": {"method": "r²SCAN+rVV10", "program": "dft", "energy_above_hull_meV_per_atom": 42, "magnetic_order": "none"}, "notes_on_the_results": {"notes": ["Its lines under 50 cm⁻¹ aren't counted among the strongest, in the shares or in the efficiencies. They lie close to the laser's own line, and their areas go nearly as the inverse square of an unsure frequency. As calculated, and in percent of the strongest line above 50 cm⁻¹, those areas are 13 at 6, 11 at 19 and 12 at 25 cm⁻¹.", "In the vibration at 183 cm⁻¹, with the largest move of an atom taken as 0.1 Å, the first-order changes of length include +0.05 to +0.07 Å for W–Te (2.72 Å long).", "For the three strongest lines above 50 cm⁻¹, the sites with at least 15% of the kinetic energy are: Te3 (47%), Te1 (27%) and Te2 (26%) in the A1′ line at 183 cm⁻¹; W1 (57%) and Te3 (41%) in the E′ line at 200 cm⁻¹; W2 (57%), Te2 (21%) and Te1 (20%) in the E′ line at 200 cm⁻¹. An element's sites are numbered in the structure's order.", "With a least direct gap of only 1.10 eV in r²SCAN+rVV10, the Raman strengths are rough, and in our test a gap of 1.2 eV gave ZnO the wrong strongest line. They grow fast as a gap narrows, so any error in the gap shows in them, and a laser of 2.33 eV that is near the real gap, or above it, gives other strengths, by resonance.", "The lowest frequency is too near zero to tell whether the crystal would distort, since for such a vibration a real one under 20 cm⁻¹ can't be told from an imaginary one.", "The remaining notes are on the crystal's structure and ground state.", "In a separate calculation of its elastic constants at 0 K, a strain lowered the structure's energy, so it came out mechanically unstable. These values are for it undistorted.", "The crystal lies 42 meV per atom above another structure of this formula, one from the Materials Project in space group Pmn2_1."]}, "run_times": {"this_property": ["r²SCAN+rVV10 finite-difference Γ-point phonons with their ground state (9 atoms, 162 k-points): 2.4 min on 16 vCPUs (AMD EPYC).", "r²SCAN DFPT permittivity and Born charges with their ground state (9 atoms, 162 k-points, 1,936-point k-mesh for the field's response in a reduced basis): 6.2 min on 16 vCPUs (AMD EPYC).", "r²SCAN DFPT Raman tensors and χ⁽²⁾ with their ground state, 2 runs (9 atoms): 23 min (49 k-points, 288-point k-mesh for the field's response in a reduced basis) and 2.2 h (162 k-points, 1,936-point k-mesh for the field's response in a reduced basis) on 16 vCPUs (Intel Xeon).", "Together these used 43 vCPU-hours."]}}